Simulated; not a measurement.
{"formula": "CaPtGe2", "space_group": "Immm", "property": "Seebeck coefficient against doping and temperature", "of": {"carriers": "electrons"}, "method": {"name": "Boltzmann equation at a constant relaxation time, on HSE06's bands with spin–orbit coupling, as our own script fitted them to its levels and r²SCAN's", "program": "The DFT code and BoltzTraP2 26.3.1", "known_error": "In our tests on five undoped semimetals at 300 K, it had the wrong sign in two, and missed the measured coefficients by 8 to 79 μV/K, while it gave another, Fe₂VAl, a false gap of about 1 eV. In later tests with the DFT code on ScAs and WSi₂, whose bands overlap by over 1 eV, it had the right signs, and missed their small coefficients by up to 7 μV/K. Our only test on a doped crystal whose bands overlap by over 0.1 eV in r²SCAN was Cu₃SbSe₄, which is really a semiconductor, and there it missed measured coefficients by up to 370 μV/K. Our checks add no k-points between the lines that a note describes, so a value can occasionally be off by several times what they show, above all where many bands cross near an edge, as in a supercell."}, "notes": ["Each mass is that of one parabolic band with as many electrons and the same conductivity or Seebeck coefficient. Those are of the electrons alone, and count the undoped crystal's own among them. The Seebeck mass is null where no such band was found.", "The values without an axis are for grains of all orientations side by side.", "While one sign of carrier conducts, the coefficient depends on how the relaxation time changes with energy, and not on its length. The second set of values has scattering in proportion to the density of states, which in doped crystals missed measurements by more, nearly always falling short, and sometimes had the wrong sign. Among undoped semimetals it had the measured sign in CoSi, NbP, NbAs, TaAs and ScAs, but on r²SCAN's bands not in Fe₂VAl.", "Doping only moves the Fermi level in the static crystal's bands, which is crude at 10²¹ per cm³. Phonon drag and polarons are left out, and whether the crystal can be so doped or so heated isn't calculated."], "caution": "Some of these results are doubtful; see the notes after them.", "structure": {"cell": {"a": 4.417, "b": 8.851, "c": 16.109}, "sites": [["Ca", "4g", 0, 0.247, 0], ["Ca", "4i", 0, 0, 0.2028], ["Pt", "8l", 0, 0.2505, 0.3517], ["Ge", "4i", 0, 0, 0.4229], ["Ge", "4j", 0.5, 0, 0.0748], ["Ge", "8l", 0, 0.3511, 0.1974]], "relaxed_in": "r²SCAN", "starting_structure": "a calculated one from the Materials Project"}, "values": {"net_doping_per_cm3": [1e+18, 1e+19, 1e+20, 1e+21], "seebeck_coefficient_microvolt_per_K": {"300 K": [-4, -4, -3, -2], "600 K": [-7, -7, -7, -3], "900 K": [-9, -9, -9, -6]}, "seebeck_coefficient_with_scattering_by_density_of_states_microvolt_per_K": {"300 K": [-6, -5, -4, -3], "600 K": [-11, -10, -10, -1], "900 K": [-11, -11, -10, -1]}, "seebeck_coefficient_by_axis_microvolt_per_K": {"a": {"300 K": [0, 0, 0, 2], "600 K": [0, 0, 0, 2], "900 K": [-1, -1, -1, 1]}, "b": {"300 K": [-7, -7, -8, -8], "600 K": [-12, -12, -12, -9], "900 K": [-14, -14, -14, -9]}, "c": {"300 K": [-9, -9, -9, -5], "600 K": [-18, -18, -17, -10], "900 K": [-26, -26, -25, -17]}}, "conductivity_over_relaxation_time_1e18_per_ohm_m_s": {"300 K": [290, 290, 290, 300], "600 K": [290, 290, 290, 300], "900 K": [290, 290, 290, 290]}, "conductivity_over_relaxation_time_by_axis_1e18_per_ohm_m_s": {"a": {"300 K": [510, 510, 510, 500], "600 K": [500, 500, 500, 500], "900 K": [500, 500, 500, 500]}, "b": {"300 K": [120, 120, 120, 140], "600 K": [120, 120, 130, 130], "900 K": [120, 120, 120, 130]}, "c": {"300 K": [240, 240, 250, 270], "600 K": [240, 240, 240, 260], "900 K": [230, 230, 240, 250]}}, "undoped_seebeck_coefficient_microvolt_per_K": {"300 K": -4, "600 K": -7, "900 K": -10}, "undoped_seebeck_coefficient_with_scattering_by_density_of_states_microvolt_per_K": {"300 K": -6, "600 K": -11, "900 K": -11}, "undoped_seebeck_coefficient_by_axis_microvolt_per_K": {"a": {"300 K": 0, "600 K": 0, "900 K": -1}, "b": {"300 K": -7, "600 K": -12, "900 K": -14}, "c": {"300 K": -9, "600 K": -18, "900 K": -26}}, "undoped_conductivity_over_relaxation_time_1e18_per_ohm_m_s": {"300 K": 290, "600 K": 290, "900 K": 290}, "undoped_conductivity_over_relaxation_time_by_axis_1e18_per_ohm_m_s": {"a": {"300 K": 510, "600 K": 500, "900 K": 500}, "b": {"300 K": 120, "600 K": 120, "900 K": 120}, "c": {"300 K": 240, "600 K": 240, "900 K": 230}}, "undoped_carriers_of_each_sign_per_cm3": {"300 K": 3.9e+21, "600 K": 3.9e+21, "900 K": 3.9e+21}, "fermi_level_above_the_conduction_band_bottom_eV": {"300 K": [0.88, 0.88, 0.89, 0.97], "600 K": [0.88, 0.88, 0.89, 0.97], "900 K": [0.88, 0.89, 0.89, 0.97]}, "conductivity_mass_in_electron_masses": {"300 K": [0.7, 0.71, 0.71, 0.77], "600 K": [0.73, 0.73, 0.73, 0.79], "900 K": [0.76, 0.77, 0.77, 0.82]}, "seebeck_mass_in_electron_masses": {"300 K": [0.61, 0.6, 0.54, null], "600 K": [0.68, 0.68, 0.64, 0.27], "900 K": [0.71, 0.71, 0.68, 0.46]}, "highest_power_factor_over_relaxation_time_1e10_W_per_m_K2_s": {"300 K": null, "600 K": 1.4, "900 K": 2.6}, "doping_at_that_power_factor_per_cm3": {"300 K": null, "600 K": 1e+17, "900 K": 1e+17}, "seebeck_coefficient_at_that_power_factor_microvolt_per_K": {"300 K": null, "600 K": -7, "900 K": -10}, "overlap_of_these_bands_eV": 2.27}, "ground_state": {"method": "r²SCAN", "program": "dft", "energy_above_hull_meV_per_atom": 0, "magnetic_order": "none"}, "notes_on_the_results": {"notes": ["The bands are r²SCAN's, corrected by a fit to HSE06's own levels at 48 k-points. Near the edges the fit misses a point that is left out of it by about 9 meV, on average.", "The bands have an overlap of 2.27 eV. A narrow gap or an overlap can change much with the method, and these results with it. HSE06 was made self-consistent on a thin k-mesh, which can widen a narrow gap by about 0.05 eV.", "Within 0.3 eV of their bottom, the conduction bands have minima at a point near k = (0.49, 0.3, 0.02) (4 valleys). Here k is in the reciprocal axes of the conventional cell. Valleys with a barrier of under 15 meV between them count as one. Where two bands cross, the interpolation can make the crossing look like a valley.", "The sums count the calculated bands' states within 1.2 eV of the band edges, with BoltzTraP2's limit on the Fermi function's argument (fd._FD_XMAX) set to 60. For the second set, our script finds the mean squared velocity at each energy in bins of 0.005 meV, on up to eight randomly shifted k-meshes.", "BoltzTraP2 interpolated the bands from 2,297 k-points that symmetry leaves distinct, and misses further points in and around the overlap by about 4 meV. The crystal's lattice planes lie up to 8.1 Å apart, so each k-point near a band edge was put on a line of 12 across the zone, at right angles to those planes. As a check, the sums were repeated with lines of half as many, and with a Fourier series that is smoother from one line to the next, and on a coarser mesh of the interpolated bands, each time with other random shifts. That changes the given tables of Seebeck coefficients and conductivities by 3% or less, with a coefficient's size taken as at least 86 μV/K and at most 500. Any that it changes by over 5%, or doesn't give, is null, as is an axis's coefficient wherever its conductivity is. So is any mass or power factor that rests on one, or itself changes by over 10%, or whose best doping isn't settled.", "If the real crystal has a gap, even HSE06 may leave it too narrow or closed, since the structure was relaxed without one, which can move the bonds that set it.", "The undoped crystal's own electrons and holes change the coefficient by 10 μV/K or more up to 10²⁰ per cm³ at 300 K, up to 10²¹ at 600 K and up to 10²¹ at 900 K, and the second set's often at heavier doping and lower temperature too. Those values hang on the overlap, and on giving electrons and holes the same relaxation time.", "The undoped values hang on the overlap, and the coefficient above all on the assumption that electrons and holes have the same relaxation time.", "The highest power factor is sought among the dopings of 10¹⁷ to 10²¹ per cm³ that give the coefficient the carriers' own sign, and leave the Fermi level within 0.5 eV of the overlap. At 600 and 900 K it is still rising at one of those limits. At 600 and 900 K its coefficient is under 100 μV/K in size, so the carriers' own conduction of heat would leave a poor thermoelectric.", "The remaining notes are on the crystal's structure and ground state.", "Learned potentials relaxed some other structures of this formula and put them higher, and DFT didn't calculate them, so one may still be lower."]}, "run_times": {"this_property": ["r²SCAN+SOC single point with band energies, 15 runs (16 atoms, 192 k-points): from 36 s (bands at 6 k-points) to 2.4 min (bands at 64 k-points) on 16 vCPUs (AMD EPYC), summing to 21 min.", "Gaussian-process model of a hybrid's correction to the bands, 4 runs: 2 s each on 4 vCPUs, summing to 8 s.", "HSE06+SOC single point with band energies, 7 runs (16 atoms, 15 k-points, bands at 6 k-points, light settings): 48 to 74 s each on 32 vCPUs (AMD EPYC), summing to 7.5 min.", "r²SCAN+SOC single point with band energies, 24 runs (16 atoms, 192 k-points): from 74 s to 7.2 min (both of those: bands at 66 k-points) on 16 vCPUs (Intel Xeon), summing to 72 min.", "BoltzTraP2, band interpolation and Boltzmann transport, 4 runs (16 atoms, 19 bands): from 57 s (1,703 irreducible k-points) to 2.0 min (2,297 irreducible k-points) on 4 vCPUs, summing to 6.0 min.", "BoltzTraP2, band interpolation and search for valleys (16 atoms, 19 bands, 708 irreducible k-points): 10 s on 4 vCPUs (AMD EPYC).", "Together these used 29 vCPU-hours."]}}